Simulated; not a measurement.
{"formula": "C26H22N6", "space_group": "P-1", "property": "effective masses", "method": {"name": "r²SCAN+rVV10 without spin–orbit coupling or phonons, as the bare bands' conductivity masses, averaged over each edge's carriers at 300 K", "program": "The DFT code and BoltzTraP2 26.3.1"}, "notes": ["A carrier's mass is the harmonic mean over directions.", "The distance to the next band is the least at one k-point, among the states within 0.1 eV of the edge.", "A density-of-states mass gives the effective density of states at 300 K, and can lie under the conductivity mass where a band isn't parabolic.", "Coordinates of k are in the reciprocal axes of the conventional cell.", "The remaining notes are on the crystal's structure and ground state.", "In a crystal of molecules, the gap in r²SCAN+rVV10 was typically 35 to 45% narrower than by G₀W₀ in our tests."], "values": {"electron_mass_mₑ": 10, "electron_masses_by_direction_mₑ": {"at 12° from a": 4.5, "at 24° from [01−1]": 22, "at 7° from [111]": 48}, "electron_density_of_states_mass_mₑ": 7.1, "effective_density_of_conduction_states_at_300_K_per_cm3": 4.7e+20, "conduction_bottom_at": "zone-boundary point k = (0.5, −0.5, 0)", "distance_to_the_next_conduction_band_eV": 1.09, "hole_mass_mₑ": 4.0, "hole_masses_by_direction_mₑ": {"at 16° from a": 1.6, "at 18° from b": 10, "at 4° from the normal to the ab plane": 43}, "hole_density_of_states_mass_mₑ": 4.4, "effective_density_of_valence_states_at_300_K_per_cm3": 2.3e+20, "valence_top_at": "Γ", "distance_to_the_next_valence_band_eV": 0.2}, "structure": {"cell": {"a": 5.501, "b": 7.764, "c": 11.705, "alpha": 97.44, "beta": 103.01, "gamma": 91.71}, "sites": [["C", "2i", 0.0212, 0.3976, 0.1832], ["C", "2i", 0.0239, 0.3078, 0.2789], ["C", "2i", 0.018, 0.0865, 0.8629], ["C", "2i", 0.0164, 0.9837, 0.5602], ["C", "2i", 0.1324, 0.9223, 0.3708], ["C", "2i", 0.1501, 0.8829, 0.2505], ["C", "2i", 0.1939, 0.8614, 0.6039], ["C", "2i", 0.1922, 0.7842, 0.7129], ["C", "2i", 0.195, 0.6077, 0.9061], ["C", "2i", 0.3223, 0.8285, 0.4329], ["C", "2i", 0.3637, 0.3722, 0.6264], ["C", "2i", 0.4092, 0.7872, 0.802], ["C", "2i", 0.4093, 0.7018, 0.8991], ["H", "2i", 0.0006, 0.046, 0.1174], ["H", "2i", 0.0264, 0.8247, 0.0656], ["H", "2i", 0.1877, 0.4722, 0.1789], ["H", "2i", 0.1943, 0.3087, 0.3472], ["H", "2i", 0.2131, 0.1116, 0.8606], ["H", "2i", 0.1973, 0.5405, 0.9819], ["H", "2i", 0.2129, 0.3233, 0.5503], ["H", "2i", 0.2902, 0.3938, 0.7055], ["H", "2i", 0.4446, 0.4947, 0.6108], ["H", "2i", 0.4237, 0.2915, 0.0304], ["H", "2i", 0.4244, 0.1406, 0.2047], ["N", "2i", 0.3425, 0.7843, 0.244], ["N", "2i", 0.3545, 0.7945, 0.5441], ["N", "2i", 0.45, 0.755, 0.3547]], "relaxed_in": "r²SCAN+rVV10", "starting_structure": "a measured one from the Crystallography Open Database"}, "ground_state": {"method": "r²SCAN+rVV10", "program": "dft", "energy_above_hull_meV_per_atom": 201, "magnetic_order": "none"}, "notes_on_the_results": {"notes": ["The remaining notes are on the crystal's structure and ground state.", "Its volume ends 10% smaller than in the measured structure from which it began. The calculation leaves out thermal and zero-point expansion."], "on_the_method": {"known_error": "We have no test on crystals of molecules or on bands as narrow as its electrons' and holes', whose masses depend strongly on the functional, and whose real carriers often hop as small polarons."}}, "run_times": {"this_property": ["r²SCAN+rVV10 single point with band energies, 5 runs (54 atoms, 20 k-points): from 11 s (bands at 61 k-points) to 34 s (bands at 320 k-points) on 16 vCPUs (AMD EPYC), summing to 2.0 min.", "BoltzTraP2, band interpolation and Boltzmann transport (54 atoms, 4 bands, 529 irreducible k-points): 7 s on 4 vCPUs (AMD EPYC).", "Together these used 32 vCPU-minutes."]}}